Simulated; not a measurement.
{"formula": "MnFe3Si4", "space_group": "R3", "property": "Bader charges", "method": {"name": "r²SCAN, with Bader's analysis of the density", "program": "our DFT code", "known_error": "In our tests on over 100 crystals, our DFT code's and VASP's mean charges of an element differed by 0.01 e in the median, and by about 0.3 e at most, in perchlorates, where our DFT code's match a calculation with all the electrons."}, "notes": ["A Bader charge is not an oxidation state: in a salt it's usually smaller, and in an alloy it also counts how the atoms share the space.", "Our own script averages the atoms' charges, and gives any maximum of the density on a bond between two like atoms of a non-metal or metalloid to those atoms.", "Electrons between the atoms, as in an electride, count as an atom's unless the density has a maximum there.", "The remaining notes are on the crystal's structure and ground state.", "r²SCAN puts the magnetic metals Cr, Fe and Co too low in energy beside many of their compounds, so one that has been made can seem unstable, most of all where that element is among its competing phases.", "r²SCAN can give a metal moments that are too large, or that the real one lacks, and can choose the wrong order."], "structure": {"cell": {"a": 6.284, "c": 7.803}, "sites": [["Mn", "3a", 0, 0, 0], ["Fe", "9b", 0.0187, 0.7545, 0.4806], ["Si", "3a", 0, 0, 0.6993], ["Si", "9b", 0.1018, 0.4007, 0.9157]], "relaxed_in": "r²SCAN", "starting_structure": "a calculated one from the Open Quantum Materials Database"}, "values": {"mean_charges_e": {"Mn": 0.23, "Fe": -0.25, "Si": 0.13}, "mean_basin_volumes_Å3": {"Mn": 10.2, "Fe": 10.9, "Si": 11.5}}, "ground_state": {"method": "r²SCAN", "program": "our DFT code", "energy_above_hull_meV_per_atom": 24, "magnetic_order": "ferromagnetic"}, "run_times": {"this_property": ["Our DFT code, r²SCAN single point with Bader charges (8 atoms, 1,024 k-points, spin-polarised): 47 s on 16 vCPUs (AMD EPYC)."]}}